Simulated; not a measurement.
{"formula": "Mg3ZnO4", "space_group": "Pmmm", "property": "point defect", "of": {"defect": "F on O's site", "site": ["O", "2s", 0.5, 0, 0.2447]}, "method": {"name": "r²SCAN supercell at one k-point, searched from several starting structures in PBEsol, corrected for its size, and set against HSE06's band edges", "program": "VASP 6.6.1, with our DFT code for the band edges and the permittivity, and pydefect 0.10.1 for the correction"}, "notes": ["The remaining notes are on the crystal's structure and ground state.", "The gap in r²SCAN is typically 20 to 30% too narrow, by our tests."], "caution": "Some of these results are doubtful; see the notes after them.", "values": {"host_band_gap_eV": 4.88, "stable_charges": [1, 0], "further_charges_may_be_stable": true, "transition_levels": [{"charges": "+1/0", "above_valence_band_eV": null, "below_conduction_band_eV": null}], "formation_energy_with_fermi_level_at_valence_band_top_eV": {"+1": -2.11, "0": null, "-1": 7.85}, "formation_energy_with_fermi_level_in_mid_gap_eV": 0.33, "growth_for_these_energies": {"favours_the_defect": "most", "chemical_potentials_from_elements_at_0_K_eV": {"F": -4.42, "O": -3.27}, "in_equilibrium_with": ["the phases into which the crystal would decompose, in its place", "elemental Zn", "solid MgO from the Materials Project", "solid ZnO from the Materials Project", "solid MgF₂ from the Materials Project"]}}, "structure": {"cell": {"a": 2.988, "b": 4.219, "c": 5.968}, "sites": [["Mg", "1a", 0, 0, 0], ["Mg", "2t", 0.5, 0.5, 0.2501], ["Zn", "1c", 0, 0, 0.5], ["O", "1e", 0, 0.5, 0], ["O", "1g", 0, 0.5, 0.5], ["O", "2s", 0.5, 0, 0.2447]], "relaxed_in": "r²SCAN", "starting_structure": "a calculated one from the Alexandria database"}, "ground_state": {"method": "r²SCAN", "program": "our DFT code", "energy_above_hull_meV_per_atom": 23, "magnetic_order": "none"}, "notes_on_the_results": {"notes": ["Charges from +1 to −1 were calculated, in a supercell of 96 atoms whose images lie 10.3 Å apart. There, at one mean-value k-point, away from Γ, VASP relaxed 13 defect structures with PBEsol, and then, with r²SCAN, the best at each charge that the defect held. A relaxation stops, often at its first step in the second functional, once it is predicted to gain under 4 meV more in the first or 8 meV in the second, and that gain is counted. One that runs out of steps may have up to 50 meV left. The size correction (after Kumagai and Oba) uses a static permittivity of 11.9 to 13.0 by axis. Of three sites it is on the one that is lowest at a charge of +1, by 0.11 and 0.15 eV in PBEsol. Its other charges were started only there, and on another site its levels may differ.", "Aligned by the mean electrostatic potential, HSE06's valence-band top lies 0.97 eV below r²SCAN's, and its conduction-band bottom 0.17 eV above r²SCAN's, whose gap is 3.74 eV with the supercell's settings. Unless it is said below, a deep level stays put while those edges move, so its depth changes by that edge's shift.", "The level (+1/0) isn't settled: at a charge of 0, the search for a trapped electron found only one that has at most a quarter of its orbital on any one atom, and whose depth this method can't give. It isn't known whether the defect can turn negative.", "At a charge of +1, it has 4 Mg at 2.09 to 2.20 Å and 2 Zn at 2.38 Å, where O had 4 Mg at 2.10 Å and 2 Zn at 2.13 Å.", "At a charge of −1 it or the atoms near it can rearrange, but the best such structure that was found misses being stable by 0.23 eV where it comes nearest: it has 4 Mg at 1.89 to 2.23 Å, where O had 4 Mg at 2.10 Å and 2 Zn at 2.13 Å (of which 2 Zn are now 2.53 Å away), and lies 0.6 Å off the site.", "These energies put the crystal 23 meV per atom above its competing phases of other formulas, which is within the functional's error, so it is taken as level with them, which narrows the chemical potentials' range or fixes them.", "At a charge of −1 the extra electrons spread widely from each of the search's usual starting structures that settled in PBEsol, whose conduction band lies too low. So four distorted starting structures were relaxed again at a k-point where that band lies 1.02 eV higher. The lowest structure that kept those electrons localised was relaxed in r²SCAN at the usual k-point, and kept them there too.", "These further numbers aren't settled. At a charge of 0 the search for a trapped electron found one that is bound by 0.27 eV, but only 25% of it lies on its leading atom. The distortion that traps the electron costs 1.45 eV, so that its light would peak at 3.16 eV.", "These numbers aren't settled, and are only for information. With the Fermi level at the valence-band top, the formation energy came out at 2.74 eV or less at a charge of 0. A bound isn't a run's energy, but that of the next charge with a weakly bound carrier added.", "F₂ and O₂ are taken as no richer than at 1000 K and 1 bar, and all else is at 0 K. With the Fermi level less than 2.11 eV above the valence-band top its energy is below zero, so it would form until it had pushed the Fermi level back.", "Only the nearest neighbours are listed, so longer bonds may be left out. HSE06 often makes so wide a gap too narrow, by a few tenths of an eV or, in the widest, by over 2 eV, so levels may lie further from one edge or both than is given, and one just inside the true gap may be missed. The edges' error also passes into the formation energies of charged states, and of those with a shallow or localised carrier.", "Another form of this crystal is 1 meV per atom lower, so this one may be unstable to a distortion that this supercell can't hold."], "on_the_method": {"known_error": "Twenty donors' levels were 0.15 eV from measured ones on average, but the seven deeper than 0.1 eV were 0.4 off and the worst 1.4; formation energies were 0.5 eV off for Schottky and Frenkel pairs, nearly all in halides, and a like calculation of neutral oxygen vacancies was 0.8 eV off."}}, "run_times": {"this_property": ["Our DFT code, r²SCAN single point (8 atoms, 120 k-points): 6 s on 4 vCPUs (AMD EPYC).", "Our DFT code, HSE06 single point with band energies (8 atoms, 108 k-points, bands at 4 k-points): 30 s on 16 vCPUs (AMD EPYC).", "Our DFT code, r²SCAN single point with band energies (8 atoms, 256 k-points, bands at 4 k-points): 6 s on 4 vCPUs (AMD EPYC).", "Our DFT code, r²SCAN DFPT Γ-point phonons, permittivity and Born charges with their ground state (8 atoms, 120 k-points, further k-points of its own for the field's response): 13 s on 16 vCPUs (AMD EPYC).", "pydefect, finite-size charge corrections, 16 runs: 2 to 3 s each on 4 vCPUs, summing to 38 s.", "Its runs, timed or not, include those on the perfect crystal, and any on an element, but not those behind its hull of competing phases."]}}